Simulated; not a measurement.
{"formula": "LaY3Mo4O14", "space_group": "P-1", "property": "electric field gradients and quadrupole couplings", "method": {"name": "r²SCAN+U (U = 2.7 eV on Mo)", "program": "dft", "known_error": "In our tests on 74 crystals, none a known magnet or with a U, 83 quadrupole couplings lay typically 10% from the measured ones, but small ones can be far off, and in four salts with nearly degenerate d orbitals Fe's Mössbauer splittings were mostly 1.6 to 3 times too large."}, "notes": ["The gradients are for atoms at rest. Vzz is the tensor's principal value of largest size. A coupling is the size of eQVzz/h, for the isotope's tabulated quadrupole moment Q (Stone, IAEA, INDC(NDS)-0833, 2021). A site's number counts its element's sites in the structure's order.", "The gradients are those of the magnetic state, whose order, uneven filling of the orbitals or slight distortion can give a site a gradient or an asymmetry that the structure's symmetry forbids. Where it makes a site's atoms differ, the largest is given. An NQR line leaves out the hyperfine field of that order, which would split it.", "The remaining notes are on the crystal's structure and ground state.", "The gap in r²SCAN+U may be too narrow, but a U on Mo or W can also open a gap in a crystal that is really a metal.", "r²SCAN+U can choose the wrong magnetic order, or give one to a crystal that really has none.", "With a U, an order of the d orbitals can distort a crystal far more than it really does."], "caution": "Some of these results are doubtful; see the notes after them.", "structure": {"cell": {"a": 7.306, "b": 7.318, "c": 7.346, "alpha": 60.28, "beta": 60.43, "gamma": 60.16}, "sites": [["La", "1a", 0, 0, 0], ["Y", "1b", 0, 0, 0.5], ["Y", "1f", 0.5, 0, 0.5], ["Y", "1g", 0, 0.5, 0.5], ["Mo", "1c", 0, 0.5, 0], ["Mo", "1d", 0.5, 0, 0], ["Mo", "1e", 0.5, 0.5, 0], ["Mo", "1h", 0.5, 0.5, 0.5], ["O", "2i", 0.1306, 0.1297, 0.611], ["O", "2i", 0.1591, 0.1706, 0.0891], ["O", "2i", 0.1662, 0.5694, 0.1029], ["O", "2i", 0.1668, 0.5897, 0.6592], ["O", "2i", 0.4082, 0.8414, 0.3282], ["O", "2i", 0.4191, 0.8317, 0.9139], ["O", "2i", 0.4253, 0.3999, 0.3411]], "relaxed_in": "r²SCAN+U (U = 2.7 eV on Mo)", "starting_structure": "a guess, made by putting other elements into another crystal's structure, and relaxing or resizing it with learned potentials"}, "values": {"sites": {"La": {"Vzz_1e21_V_per_m2": -12.6, "asymmetry": 0.52, "Vzz_axis": "towards a neighbouring O", "isotope": "139La", "quadrupole_coupling_size_MHz": 62.7, "highest_NQR_line_MHz": 13.1}, "Y1": {"Vzz_1e21_V_per_m2": -11.8, "asymmetry": 0.16}, "Y2": {"Vzz_1e21_V_per_m2": -12.8, "asymmetry": 0.62}, "Y3": {"Vzz_1e21_V_per_m2": -12.1, "asymmetry": 0.6}, "Mo1": {"Vzz_1e21_V_per_m2": -10.9, "asymmetry": 0.78, "isotope": "95Mo", "quadrupole_coupling_size_MHz": 5.81, "highest_NQR_line_MHz": 1.59}, "Mo2": {"Vzz_1e21_V_per_m2": 11.8, "asymmetry": 0.75, "isotope": "95Mo", "quadrupole_coupling_size_MHz": 6.29, "highest_NQR_line_MHz": 1.74}, "Mo3": {"Vzz_1e21_V_per_m2": 11.0, "asymmetry": 0.56, "isotope": "95Mo", "quadrupole_coupling_size_MHz": 5.86, "highest_NQR_line_MHz": 1.67}, "Mo4": {"Vzz_1e21_V_per_m2": 11.0, "asymmetry": 0.34, "isotope": "95Mo", "quadrupole_coupling_size_MHz": 5.86, "highest_NQR_line_MHz": 1.72}, "O1": {"Vzz_1e21_V_per_m2": -0.56, "asymmetry": 0.09, "isotope": "17O", "quadrupole_coupling_size_MHz": 0.348, "highest_NQR_line_MHz": 0.104}, "O2": {"Vzz_1e21_V_per_m2": 1.83, "asymmetry": 0.45, "isotope": "17O", "quadrupole_coupling_size_MHz": 1.13, "highest_NQR_line_MHz": 0.328}, "O3": {"Vzz_1e21_V_per_m2": -2.44, "asymmetry": 0.62, "isotope": "17O", "quadrupole_coupling_size_MHz": 1.51, "highest_NQR_line_MHz": 0.425}, "O4": {"Vzz_1e21_V_per_m2": -2.16, "asymmetry": 0.92, "isotope": "17O", "quadrupole_coupling_size_MHz": 1.34, "highest_NQR_line_MHz": 0.358}, "O5": {"Vzz_1e21_V_per_m2": -1.77, "asymmetry": 0.7, "isotope": "17O", "quadrupole_coupling_size_MHz": 1.1, "highest_NQR_line_MHz": 0.305}, "O6": {"Vzz_1e21_V_per_m2": 2.04, "asymmetry": 0.6, "isotope": "17O", "quadrupole_coupling_size_MHz": 1.26, "highest_NQR_line_MHz": 0.357}, "O7": {"Vzz_1e21_V_per_m2": -2.37, "asymmetry": 0.75, "isotope": "17O", "quadrupole_coupling_size_MHz": 1.47, "highest_NQR_line_MHz": 0.405}}}, "ground_state": {"method": "r²SCAN+U", "program": "dft", "energy_above_hull_meV_per_atom": 2, "magnetic_order": "ferromagnetic"}, "notes_on_the_results": {"notes": ["Where the asymmetry is near 1, Vzz's sign and axis say little.", "The remaining notes are on the crystal's structure and ground state.", "The crystal's relaxation began in space group R-3m with 22 atoms in the primitive cell, and didn't keep that symmetry.", "The gap depends on the magnetic order: on the k-points of the final runs in r²SCAN+U, an order with opposed spins at +9.6 meV per Mo has a gap about 0.4 eV wider than the given order's.", "The electrons with a U may settle in several states, and this is the lowest that a search found in this cell."]}, "run_times": {"this_property": ["r²SCAN+U single point with electric field gradients (22 atoms, 144 k-points, spin-polarised): 55 s on 16 vCPUs (AMD EPYC)."]}}